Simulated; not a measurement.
{"formula": "RuAs2", "space_group": "Pnnm", "property": "the gap's shift by zero-point motion and by warming, and its slope", "method": {"name": "the gap with temperature, starting from the crystal as relaxed in r²SCAN", "program": "VASP 6.6.1; our DFT code; the learned potential PET-OMAD; the learned potential PET-MAD", "settings": {"functional": "r2SCAN"}, "run_in": "r²SCAN", "by_quantity": ["band gap: r²SCAN's gap plus its shift to 300 K, by r²SCAN's harmonic phonons, and in part a learned potential's expansion of a structure that it relaxed and DFT didn't", "slope of the gap with temperature, zero-point shift of the gap: r²SCAN's harmonic phonons, and in part a learned potential's expansion of a structure that it relaxed and DFT didn't"], "in_general": "Second-order perturbation theory (Allen, Heine and Cardona, non-adiabatic) shifts the ground state's band edges by PBEsol's or r²SCAN's harmonic phonons, corrected for long polar waves. Thermal expansion comes from a learned potential, which relaxes the crystal itself, and its effect from the ground state's method. Anharmonicity, spin–orbit coupling and excitons are omitted. PBE's zero-point shifts mostly lie within 25% of measured ones (Miglio and others, 2020), and slopes are usually too gentle. A run that names no functional takes r²SCAN where the tool allows that for the crystal, and otherwise PBEsol. In our tests on 15 crystals, r²SCAN's zero-point shifts were 40% over measured ones at the median. PBEsol's shifts are ABINIT's or Quantum ESPRESSO 7.5's, with our own pseudopotentials. r²SCAN's are VASP's, from displaced supercells. Our scripts join the sums and work out α, the expansion, supercells' force constants and, outside ABINIT, the longest waves."}, "values": {"zero-point_shift_of_the_gap_with_r²SCAN's_phonons_in_meV": -63, "shift_of_the_gap_at_300_K_from_the_static_crystal's_with_r²SCAN's_phonons_in_meV": -123, "change_of_the_gap_with_temperature_near_300_K_with_r²SCAN's_phonons_in_meV/K": -0.321, "change_of_the_gap_with_temperature_near_300_K_at_a_fixed_lattice_with_r²SCAN's_phonons_in_meV/K": -0.338, "zero-point_shift_of_the_gap_at_a_fixed_lattice_with_r²SCAN's_phonons_in_meV": -66, "shift_of_the_gap_at_300_K_at_a_fixed_lattice_with_r²SCAN's_phonons_in_meV": -129, "band_gap_at_300_K_with_r²SCAN's_phonons_in_eV": 0.45, "Fröhlich_coupling_α_of_the_more_strongly_coupled_carrier_with_r²SCAN's_phonons": 0.3}, "structure": {"cell": {"a": 5.435, "b": 6.202, "c": 3.001}, "sites": [["Ru", "2a", 0, 0, 0], ["As", "4g", 0.1708, 0.3668, 0]], "relaxed_in": "r²SCAN", "starting_structure": "a measured one from the Crystallography Open Database"}, "notes_on_the_results": {"notes": ["The gap with temperature, by the non-adiabatic theory of Allen, Heine and Cardona in VASP, with r²SCAN's electrons and harmonic phonons in the ground state's own cell. Between the ground state's band edges this calculation has a gap of 0.58 eV.", "At a fixed lattice, zero-point motion moves the valence edge (at a point near k = (0.5, 0.5, 0.16)) by +39 meV and the conduction edge (at a point near k = (0, 0, 0.25)) by −27, and so the gap by −66. At 300 K these are +82, −48 and −129 meV.", "For comparison, the long-range field of polar phonons alone would bind a hole by 8 meV (α = 0.22, with ⟨√m⟩² = 0.32 electron masses), and an electron by 12 meV (α = 0.35, with ⟨√m⟩² = 0.86 electron masses). That is Fröhlich's αħω, with ε∞ = 19.8, ε₀ = 31.8 and a mean polar phonon of 35 meV. The Born charges and ε∞ are by perturbation theory in our DFT code, with r²SCAN.", "The phonons' mean energy is 26 meV. The atoms' root mean square displacements along one axis at 0 and 300 K are, in pm: As 3.5 and 5.9; Ru 3.0 and 5.1.", "The thermal expansion is by the quasi-harmonic approximation to first order, in the learned potential PET-OMAD, on a structure that the potential relaxed and DFT didn't. Put on the ground state's own cell, it changes the volume by +0.29% at 0 K and +0.57% at 300 K, by which temperature it has changed a by +0.34%, b by +0.13% and c by +0.10%. In r²SCAN that moves the gap by +3 and +6 meV, with a slope of +0.017 meV/K near 300 K. A second learned potential, PET-MAD, gives its own expansion, likewise of a structure that it relaxed, by which the gap in r²SCAN moves by +4 and +8 meV, with a slope of +0.021 meV/K. Such potentials' expansions are typically 10 to 20% off measurement, and they often err on which axis expands more.", "In all, the gap lies −63 meV from the static crystal's at 0 K, and −123 meV at 300 K. Near 300 K it changes by −0.321 meV/K: −0.338 by vibrations and +0.017 by expansion. With r²SCAN's static gap of 0.57 eV, that leaves 0.45 eV at 300 K.", "The phonons were calculated in one supercell, of 72 atoms and with one wave vector for its electrons, and interpolated to a mesh of 16×12×24, with a correction for longer polar waves. Halving that mesh moves the shifts at 0 and 300 K by 6 and 1 meV, and the slope by 0.03 meV/K."], "on_the_method": {"caveats": ["A second learned potential, PET-MAD, gives its own expansion, likewise of a structure that it relaxed, by which the gap in r²SCAN moves by +4 and +8 meV, with a slope of +0.021 meV/K. Such potentials' expansions are typically 10 to 20% off measurement, and they often err on which axis expands more."]}}, "run_times": {"this_calculation": ["Our DFT code, r²SCAN single point, 8 runs (6 atoms): from 4 s (224 k-points) to 6 s (360 k-points) on 4 vCPUs (AMD EPYC), summing to 43 s.", "Our DFT code, r²SCAN DFPT permittivity and Born charges with their ground state (6 atoms, 224 k-points, further k-points of its own for the field's response): 25 s on 16 vCPUs (Intel Xeon).", "The learned potential PET-OMAD, relaxation, and quasi-harmonic phonons in supercells (6-atom unit cell): 80 s on 4 vCPUs (Intel Xeon).", "Our DFT code, r²SCAN single point with band energies, 12 runs (6 atoms, 224 k-points): from 4 s (bands at 1 k-point) to 7 s (bands at 29 k-points) on 4 vCPUs, summing to 59 s.", "The learned potential PET-MAD, relaxation, and quasi-harmonic phonons in supercells (6-atom unit cell): 1.7 min on 4 vCPUs (Intel Xeon)."]}}